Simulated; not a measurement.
{"formula": "KNa2BS3", "space_group": "Pmmn", "property": "orbital make-up of the electronic states", "method": {"name": "r²SCAN+rVV10, with Löwdin's projections of the states", "program": "our DFT code", "known_error": "In our tests on 61 crystals, our DFT code and VASP agreed within 0.05 eV on a centre and 1 point on a share nine times in ten, but another choice of orbitals often changes a share by 10 to 60% of itself, and typically moves a centre by 0.1 eV, or by 0.3 for an early metal's d and 0.7 for a metal's p."}, "notes": ["Our DFT code projects the states on free atoms' orbitals, made orthogonal by Löwdin's method, and our own script averages over energy, so counts and shares are approximate.", "A shell's centre is the mean energy of the middle 80% of its filled states, over all its element's atoms, and its marks are the means around their 10% and 90% points. Its count includes its share of the bonds, so a formally empty shell has one too.", "Energies are from the valence-band top, and states are counted down to −17 eV. A shell may have gaps between its marks, so its centre is a mean and needn't be a level. Weight in a distant band can pull a mark far out, and the centre too.", "The shares of the highest filled and the lowest empty state are means over any states that are degenerate with them. Those within 0.3 eV can differ, since a flatter band nearby can outweigh that state.", "The rest of the states lies in shells that aren't named, such as most elements' outer s, or in no orbital, as between the atoms. Most metals' empty p shells aren't projected on, so their neighbours' counts and shares take in part of that weight.", "The remaining notes are on the crystal's structure and ground state.", "The gap in r²SCAN+rVV10 is typically 20 to 30% too narrow, by our tests."], "structure": {"origin_choice": 2, "cell": {"a": 6.79, "b": 7.239, "c": 6.785}, "sites": [["K", "2a", 0.25, 0.25, 0.0513], ["Na", "4e", 0.25, 0.5324, 0.6134], ["B", "2b", 0.25, 0.75, 0.2135], ["S", "2b", 0.25, 0.75, 0.9461], ["S", "4f", 0.5194, 0.25, 0.6467]], "relaxed_in": "r²SCAN+rVV10", "starting_structure": "a calculated one, made by putting other elements into a structure from the Materials Project or the Crystallography Open Database and relaxing it with the learned potential PET-OMat"}, "values": {"filled_shells": {"K 3p": {"electrons_per_atom": 6.0, "centre_eV": -13.71, "lower_mark_eV": -13.9, "upper_mark_eV": -13.5}, "B 2p": {"electrons_per_atom": 2.3, "centre_eV": null, "lower_mark_eV": null, "upper_mark_eV": -3.1}, "S 3p": {"electrons_per_atom": 4.9, "centre_eV": -2.11, "lower_mark_eV": -4.9, "upper_mark_eV": -0.6}}, "shares_within_0.3_eV_of_the_valence_band_top_percent": {"S 3p": 98, "the rest": 2}, "shares_within_0.3_eV_of_the_conduction_band_bottom_percent": {"B 2p": 50, "S 3p": 18, "the rest": 31}, "shares_of_the_highest_filled_state_percent": {"S 3p": 99, "the rest": 1}, "shares_of_the_lowest_empty_state_percent": {"B 2p": 55, "S 3p": 15, "the rest": 30}}, "ground_state": {"method": "r²SCAN+rVV10", "program": "our DFT code", "energy_above_hull_meV_per_atom": 34, "magnetic_order": "none"}, "notes_on_the_results": {"notes": ["Part of B 2p lies far down, among the s bands, which pull its lower mark down to −12.1 eV, and can pull its centre too, which comes out at −6.31 eV, so neither is given as a value.", "The highest energy at which K 3p holds most of the states is −13.45 eV, and the next band begins 1.20 eV above that."]}, "run_times": {"this_property": ["Our DFT code, r²SCAN+rVV10 single point with density of states (14 atoms, 4×4×4 k-mesh, 8×8×8 k-mesh for the density of states): 40 s on 16 vCPUs (Intel Xeon)."]}}